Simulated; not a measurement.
{"formula": "Ba2CuRuO6", "space_group": "I4/mmm", "property": "magnetocrystalline anisotropy and orbital moments", "method": {"name": "r²SCAN with spin–orbit coupling, by second variation with a local stand-in for r²SCAN's exchange–correlation kernel in the spins' response", "program": "dft", "known_error": "On 20 ferromagnetic metals in our tests, given their measured structures and orders, it had the measured easy direction for 15 and the anisotropy constant within a factor of two for 10, but another order can reverse its sign."}, "notes": ["These values belong to the calculated collinear order, which may well not be the real one, and another order would have others.", "The finest k-mesh has 1,960 points, with 148 empty bands and a smearing of 0.1 eV.", "In the calculated order, spins are parallel out to 3.91 Å, and opposed in all of the Cu–Ru pairs at 4.29 Å and in none of the Cu–Cu pairs at 5.54 Å. The real crystal's pattern can be another.", "An element's sites are numbered as they come in the structure.", "The remaining notes are on the crystal's structure and ground state.", "r²SCAN+U can choose the wrong magnetic order, or give one to a crystal that really has none."], "caution": "The crystal's structure or ground state is in some doubt; see the notes after the results.", "structure": {"cell": {"a": 5.536, "c": 8.583}, "sites": [["Ba", "4d", 0, 0.5, 0.25], ["Cu", "2a", 0, 0, 0], ["Ru", "2b", 0, 0, 0.5], ["O", "4e", 0, 0, 0.2779], ["O", "8h", 0.2531, 0.2531, 0]], "relaxed_in": "r²SCAN+U (U = 3 eV on Cu)", "starting_structure": "a calculated one from the Alexandria database"}, "values": {"anisotropy_constant_MJ_per_m3": null}, "ground_state": {"method": "r²SCAN+U", "program": "dft", "energy_above_hull_meV_per_atom": 27, "magnetic_order": "antiferromagnetic", "kind_of_order_is_decided_in_this_method": false}, "notes_on_the_results": {"notes": ["None of the figures below is given as a value, since it is an oxide or a halide that comes out as a metal, which is often false and then spoils the anisotropy.", "Spin–orbit coupling is added to the collinear state by second variation. In r²SCAN the spin moments within atomic spheres are Cu ±0.68, Ru ±1.05, O1 ±0.05, O2 ±0.16 μB. This calculation leaves out the U, so its moments and gap differ from the ground state's. The magnetic atoms are taken to be those of Cu and Ru.", "The spins come out lying in the plane at right angles to c. Along c they cost 0.70 meV per magnetic atom more, so K = −1.70 MJ/m³, to within about 0.01 from the k-points and their smearing.", "Orbital moments within atomic spheres, in second variation, with the spins along c and then along a, and positive where parallel to the atom's spin: Cu 0.088 and 0.029; Ru −0.053 and −0.069; O1 −0.015 and 0.003; O2 0.002 and −0.006 μB.", "The remaining notes are on the crystal's structure and ground state.", "The crystal's relaxation began in space group I4mm with 10 atoms in the primitive cell, and ended within 0.03 Å of the higher symmetry of space group I4/mmm.", "The magnetic order is undecided, since the lowest states are too close to rank with confidence.", "The Cu and Ru ions lie on a symmetry axis and, by a rough count from the net moment, may have their d level partly filled. Uniform strains that split it led to no clearly lower state, but no run started from a Jahn–Teller distortion that alternates from ion to ion. So r²SCAN+U could have missed a gap that needs such a distortion, or an order of the orbitals or charges.", "The crystal comes out as a metal with its U, which suits insulators: a U favours moments, and an order of charges or orbitals that would open a gap can be missed.", "The ground state leaves out spin–orbit coupling, which is strong on Ru, and can change or remove the moments, and with them the order and any gap."]}, "run_times": {"this_property": ["r²SCAN single point with force-theorem magnetic anisotropy, 2 runs (20 atoms, 245 k-points, spin-polarised): 63 s and 4.2 min (1,960-point k-mesh for the non-self-consistent bands) on 16 vCPUs (AMD EPYC).", "pymatgen, Ewald sums of magnetic dipoles: 1 s on 4 vCPUs (AMD EPYC).", "Together these used 84 vCPU-minutes."]}}